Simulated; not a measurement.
{"formula": "CuNbS3", "space_group": "Pnma", "property": "elastic stiffness", "method": {"name": "r²SCAN, from the stresses under strains of about 1% with the atoms relaxed, at 0 K", "program": "dft", "known_error": "In our tests of r²SCAN on semiconductors and insulators without moments, the bulk modulus was typically 6% from the measured one (167 crystals), and the shear modulus 4%, mostly too high (57)."}, "notes": ["The constants are the independent ones, in Voigt's notation, with x along a and y in the plane of a and b.", "The first three moduli are a polycrystal's, as Hill's means of Reuss's and Voigt's bounds, and they give the sound speeds and the Debye temperature. The hydrostatic bulk modulus is a single crystal's, in the limit of zero pressure. The minimum conductivity is Cahill's estimate of what vibrations alone would carry in the same solid fully disordered, at high temperature, and isn't the crystal's.", "An elastically stable crystal can still have unstable vibrations.", "The remaining notes are on the crystal's structure and ground state.", "r²SCAN puts Cu's and Ag's filled d levels too high, so such a compound's gap is typically 0.6 to 1.1 eV too narrow, and can close."], "values": {"bulk_modulus_GPa": 46.5, "shear_modulus_GPa": 26.0, "young_modulus_GPa": 65.7, "poisson_ratio": 0.26, "elastically_stable": true, "elastic_constants_GPa": {"C11": 66.0, "C12": 31.7, "C13": 30.5, "C22": 146, "C23": 21.3, "C33": 62.0, "C44": 20.4, "C55": 33.5, "C66": 22.4}, "density_g_per_cm3": 4.2, "hydrostatic_bulk_modulus_GPa": 44.0, "bulk_modulus_bounds_GPa": [44.0, 49.0], "shear_modulus_bounds_GPa": [24.0, 27.9], "universal_anisotropy_index": 0.92, "bulk_over_shear_modulus": 1.79, "young_moduli_along_x_y_z_GPa": [47.7, 130, 47.6], "linear_compressibilities_along_x_y_z_per_TPa": [8.53, 3.43, 10.8], "longitudinal_sound_speed_km_per_s": 4.4, "transverse_sound_speed_km_per_s": 2.49, "mean_sound_speed_km_per_s": 2.77, "debye_temperature_K": 304, "minimum_lattice_thermal_conductivity_W_per_m_K": 0.71}, "structure": {"cell": {"a": 9.542, "b": 3.512, "c": 11.926}, "sites": [["Cu", "4c", 0.2287, 0.25, 0.2132], ["Nb", "4c", 0.3944, 0.25, 0.8657], ["S", "4c", 0.277, 0.25, 0.3988], ["S", "4c", 0.4182, 0.25, 0.0986], ["S", "4c", 0.4157, 0.25, 0.6748]], "relaxed_in": "r²SCAN", "starting_structure": "a calculated one from the Open Quantum Materials Database"}, "ground_state": {"method": "r²SCAN", "program": "dft", "energy_above_hull_meV_per_atom": 0, "magnetic_order": "none"}, "run_times": {"this_property": ["r²SCAN relaxation in a fixed cell for the elastic constants, 7 runs (20 atoms, 144 k-points): from 24 s (4 steps) to 53 s (6 steps) on 16 vCPUs, summing to 4.9 min.", "r²SCAN single point for the elastic constants (20 atoms, 144 k-points): 11 s on 16 vCPUs (AMD EPYC).", "Together these used 81 vCPU-minutes."]}}